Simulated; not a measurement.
{"formula": "LaUS3", "space_group": "Pnma", "property": "band gap", "method": {"name": "HSE06, without phonons or spin–orbit coupling", "program": "dft", "known_error": "In our tests HSE06 left no gap in two magnets that are measured to have one of about 1 eV or more."}, "notes": ["The calculation keeps the crystal's symmetry, so it could miss a gap that needs orbitals or charges to order, or atoms to pair.", "The remaining notes are on the crystal's structure and ground state.", "A partly filled 5f shell has several states in r²SCAN, and a calculation can end in one that is up to 0.1 eV per atom above the lowest, with another gap and another ranking of the magnetic orders.", "The ground state's moments on uranium are the spins alone, without the orbital moments that spin–orbit coupling brings. The real moments on uranium, and their order, may be quite different, or they may vanish.", "r²SCAN puts the filled 5f levels of uranium too high and the empty ones too low, which can close a gap.", "r²SCAN can give a metal moments that are too large, or that the real one lacks, and can choose the wrong order."], "caution": "The crystal's structure or ground state is in some doubt; see the notes after the results.", "values": {"band_gap_eV": 0.0}, "structure": {"cell": {"a": 7.548, "b": 4.07, "c": 15.653}, "sites": [["La", "4c", 0.1303, 0.25, 0.2032], ["U", "4c", 0.2642, 0.25, 0.9581], ["S", "4c", 0.0121, 0.25, 0.3963], ["S", "4c", 0.156, 0.25, 0.783], ["S", "4c", 0.3729, 0.25, 0.5636]], "relaxed_in": "r²SCAN", "starting_structure": "a calculated one from the Alexandria database"}, "ground_state": {"method": "r²SCAN", "program": "dft", "energy_above_hull_meV_per_atom": 0, "band_gap_eV": 0.0, "band_gap_with_spin_orbit_eV": 0.0, "magnetic_order": "antiferromagnetic", "kind_of_order_is_decided_in_this_method": false}, "notes_on_the_results": {"notes": ["The valence and conduction bands overlap, by at least 0.12 eV.", "The remaining notes are on the crystal's structure and ground state.", "The magnetic order is undecided, since the lowest states are too close to rank with confidence.", "The ground state's bands, in r²SCAN, touch or overlap only slightly, and that functional can close a real gap."]}, "run_times": {"this_property": ["HSE06 single point with band energies, 2 runs (40 atoms, 6 k-points, bands at 11 k-points, spin-polarised): 39 to 47 min each on 32 vCPUs.", "PBEsol+U single point, 3 runs (40 atoms, 4 k-points, spin-polarised): 2.1 to 6.7 min each on 4 vCPUs (Intel Xeon), summing to 14 min.", "PBEsol+U search for the lowest filling of the orbitals (40 atoms, 4 k-points, spin-polarised, light settings): 4.1 min on 4 vCPUs (Intel Xeon).", "HSE06 single point with band energies, with its SCF unconverged, 4 runs (40 atoms, 6 k-points, bands at 11 k-points, spin-polarised): 7.8 to 19 min each on 32 vCPUs (Intel Xeon), summing to 52 min.", "Together these used 75 vCPU-hours."]}}